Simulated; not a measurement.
{"formula": "ZnHfN2", "space_group": "I-42d", "property": "Raman spectrum", "method": {"name": "harmonic modes at Γ, from force constants, Born charges and Raman tensors by perturbation theory in r²SCAN, with Placzek's formula for a powder's areas at 532 nm and 300 K, off resonance", "program": "The DFT code, with our own scripts for the modes, their symmetries and their areas", "known_error": "In our tests on 40 insulators, half of 110 measured Raman lines were met within 1.4%, and nine in ten within 7%; the line of largest area was the one that is measured strongest in 8 of 10 crystals (whose spectra we took from memory), and no efficiency was set against a measured one."}, "notes": ["Strongest means of largest area. Widths aren't calculated, and a narrow line may stand taller.", "Only a few kinds of bond are examined in naming a mode's motion, so it may also stretch others.", "Polar modes are given at their transverse frequencies, with only the Raman area that is scattered within about 15 cm⁻¹ of those. Their longitudinal and oblique waves scatter at other frequencies, and are left out of the lines, the total and the shares.", "Stability away from Γ wasn't calculated.", "The values leave out spin–orbit coupling.", "The remaining notes are on the crystal's structure and ground state.", "The gap in r²SCAN is typically 20 to 30% too narrow, by our tests."], "values": {"lines_allowed_by_symmetry": 13, "strongest_line_cm-1": 622, "strongest_line_percent_of_area": 40, "strongest_line_efficiency_1e-9_per_cm_per_sr": 380, "total_efficiency_1e-9_per_cm_per_sr": 950, "lines": [{"frequency_cm-1": 137, "symmetry": "E", "area_percent_of_strongest": 11, "kinetic_energy_and_motion": "Hf 61%, Zn 33%"}, {"frequency_cm-1": 150, "symmetry": "B2", "area_percent_of_strongest": 1, "kinetic_energy_and_motion": "Zn 71%, Hf 26%"}, {"frequency_cm-1": 159, "symmetry": "B1", "area_percent_of_strongest": "<1", "kinetic_energy_and_motion": "Zn 63%, Hf 35%"}, {"frequency_cm-1": 159, "symmetry": "E", "area_percent_of_strongest": 29, "kinetic_energy_and_motion": "Zn 67%, Hf 28%"}, {"frequency_cm-1": 201, "symmetry": "E", "area_percent_of_strongest": "<1", "kinetic_energy_and_motion": "Zn 69%, Hf 29%"}, {"frequency_cm-1": 232, "symmetry": "B1", "area_percent_of_strongest": "<1", "kinetic_energy_and_motion": "Hf 61%, Zn 37%"}, {"frequency_cm-1": 400, "symmetry": "E", "area_percent_of_strongest": 9, "kinetic_energy_and_motion": "N 93%; stretches Zn–N"}, {"frequency_cm-1": 430, "symmetry": "B2", "area_percent_of_strongest": 2, "kinetic_energy_and_motion": "N 93%; stretches Zn–N"}, {"frequency_cm-1": 505, "symmetry": "E", "area_percent_of_strongest": 3, "kinetic_energy_and_motion": "N 92%; stretches Hf–N and Zn–N"}, {"frequency_cm-1": 579, "symmetry": "E", "area_percent_of_strongest": 55, "kinetic_energy_and_motion": "N 92%; stretches Hf–N"}, {"frequency_cm-1": 579, "symmetry": "B1", "area_percent_of_strongest": 15, "kinetic_energy_and_motion": "N 96%; stretches Hf–N and Zn–N"}, {"frequency_cm-1": 608, "symmetry": "B2", "area_percent_of_strongest": 23, "kinetic_energy_and_motion": "N 94%; stretches Hf–N"}, {"frequency_cm-1": 622, "symmetry": "A1", "area_percent_of_strongest": 100, "kinetic_energy_and_motion": "N 100%; stretches Hf–N and Zn–N"}], "optical_modes_by_where_symmetry_allows_them": {"Raman": "A1 + 3B1", "Raman and infrared": "3B2 + 6E", "neither Raman nor infrared": "2A2"}, "mean_electronic_permittivity": 6.26}, "structure": {"cell": {"a": 4.701, "c": 9.727}, "sites": [["Zn", "4a", 0, 0, 0], ["Hf", "4b", 0, 0, 0.5], ["N", "8d", 0.2535, 0.25, 0.125]], "relaxed_in": "r²SCAN", "starting_structure": "a calculated one from the Alexandria database"}, "ground_state": {"method": "r²SCAN", "program": "dft", "energy_above_hull_meV_per_atom": 86, "magnetic_order": "none"}, "notes_on_the_results": {"notes": ["In the vibration at 622 cm⁻¹, with the largest move of an atom taken as 0.1 Å, the first-order changes of length include +0.06 Å for Hf–N (2.05 Å long) and −0.06 Å for Zn–N (2.07 Å long).", "The remaining notes are on the crystal's structure and ground state.", "The crystal lies 86 meV per atom above another structure of this formula, one from the Materials Project in space group P3m1."]}, "run_times": {"this_property": ["r²SCAN DFPT Γ-point phonons, permittivity and Born charges with their ground state (8 atoms, 75 k-points, further k-points of its own for the field's response): 52 s on 4 vCPUs (Intel Xeon).", "r²SCAN DFPT Raman tensors and χ⁽²⁾ with their ground state (8 atoms, 4×4×4 k-mesh, 5×5×5 k-mesh for the density and further k-points of its own for the field's response): 18 s on 16 vCPUs (AMD EPYC).", "Together these used 8.3 vCPU-minutes."]}}